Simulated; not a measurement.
{"material": "amorphous Zr₀.₈Y₀.₂O₁.₆₃N₀.₁₈ on GaN", "family": "amorphous insulators on GaN and silicon carbide", "design": {"channel": "GaN", "host": "Zr", "guest": "Y", "share": 0.2, "nitrogen": 0.1}, "what": "one cell of amorphous Zr₀.₈Y₀.₂O₁.₆₃N₀.₁₈", "formula": "Y7Zr28N7O56", "method": "Quenched from the melt with the learned potential PET-MAD, which also gave the vibrations, and relaxed with its cell in r²SCAN (our DFT code). The gap with vibrations is from one snapshot, so its difference from the gap at rest is noisy. A gap is at Γ. It passes over one filled level for every 20 anions, and up to as many empty ones that are spread over fewer than ten atoms. The optical permittivity is from r²SCAN in VASP.", "check_against_measurements": {"summary": "Barriers for holes were compared with 18 photoemission values from three groups, mostly of simple oxides on GaN. A change of insulator within one group's values was 0.63 eV off, against 1.03 eV for predicting no change, but among the metal oxides alone it was hardly better than predicting no change. Barriers for electrons failed the same check (1.6 eV off, no better than no change), and oxynitrides, the interface's own dipole and the other properties are unchecked.", "properties": {"barrier for holes": {"bar": "missed, with an error in a change of 0.63 eV, where 0.5 was allowed and predicting no change gives 1.03", "least_change_taken_as_resolved": "0.65 eV"}}, "failed": {"barrier for electrons": "an error in a change of 1.63 eV, against a bar of 0.50 and 1.60 for predicting no change"}}, "known_limit": "Against 12 measured cases on GaN and SiC, ten of this method's conduction edges were within about 0.8 eV, as often high as low. MgO's was about 3 eV too low, and that of an oxide of Al and Ti 1.5 eV too high. So a change in the barrier for electrons between insulators was no better than predicting none.", "caveats": ["By our own rule, a cell is partly crystallised if its cations' strongest Bragg peak is over half a perfect crystal's. Glassy ones have 0.15 to 0.4 of it, and some lie between.", "The hybrid's gaps of these glasses can miss those of real films by about 2 eV either way. Silica's is 9.9 eV against a measured 8.9 (Afanas'ev and Stesmans, 2000), and MgO's barriers on GaN are 2.3 eV for holes and 0.1 for electrons, against a measured 1.2 and 2.8 (Supardan and colleagues, 2019)."], "quench_ps": 14.1, "partly_crystallised": false, "density_g_cm3": 5.395, "optical_permittivity_zz": 4.822, "gap_ev": {"r2scan": 3.583, "hse06": 4.503, "dielectric_dependent_pbe0": 4.899, "dielectric_dependent_pbe0_with_vibrations": 4.57}, "cations": {"Y": {"anions_around": 6.857, "median_bond_angstrom": 2.295}, "Zr": {"anions_around": 6.643, "median_bond_angstrom": 2.148}}, "largest_force_left_ev_angstrom": 0.661, "structure_from_learned_potential": {"lattice_angstrom": [[11.007, 0.0, 0.0], [0.0, 11.007, 0.0], [0.0, 0.0, 11.007]], "sites_fractional": [["O", 0.2771, 0.722, 0.6109], ["O", 0.9592, 0.887, 0.8846], ["O", 0.0127, 0.0626, 0.6922], ["O", 0.2891, 0.1179, 0.1593], ["Y", 0.5597, 0.6567, 0.4606], ["Zr", 0.6678, 0.6143, 0.7357], ["O", 0.9685, 0.153, 0.9147], ["Zr", 0.0943, 0.0037, 0.5224], ["Zr", 0.1378, 0.0681, 0.8415], ["O", 0.1483, 0.5007, 0.8588], ["O", 0.8939, 0.4666, 0.8863], ["Zr", 0.6326, 0.952, 0.4867], ["O", 0.7892, 0.2959, 0.6676], ["O", 0.6342, 0.5116, 0.1389], ["O", 0.4944, 0.4598, 0.3795], ["Y", 0.8576, 0.9037, 0.7194], ["O", 0.6316, 0.7898, 0.3137], ["O", 0.9852, 0.8539, 0.579], ["Zr", 0.657, 0.4068, 0.2962], ["Zr", 0.7662, 0.432, 0.01], ["O", 0.554, 0.0276, 0.3267], ["O", 0.3765, 0.4219, 0.976], ["Zr", 0.4576, 0.3913, 0.5744], ["N", 0.1869, 0.2378, 0.9365], ["Zr", 0.4072, 0.8447, 0.6948], ["Zr", 0.2861, 0.8164, 0.4422], ["Zr", 0.1148, 0.3249, 0.4843], ["O", 0.0386, 0.105, 0.1725], ["Y", 0.9237, 0.6979, 0.9511], ["O", 0.3408, 0.6565, 0.9303], ["O", 0.7281, 0.8054, 0.5431], ["O", 0.5546, 0.9763, 0.0869], ["O", 0.4436, 0.2304, 0.4574], ["Y", 0.2114, 0.5412, 0.6725], ["Zr", 0.6413, 0.8595, 0.9582], ["Zr", 0.1915, 0.9648, 0.2067], ["Zr", 0.9203, 0.0165, 0.0169], ["N", 0.2605, 0.4395, 0.4953], ["Zr", 0.9746, 0.5005, 0.2522], ["O", 0.5721, 0.7349, 0.0864], ["O", 0.2965, 0.3247, 0.2461], ["Zr", 0.3711, 0.1224, 0.5952], ["Zr", 0.4859, 0.8778, 0.2251], ["Zr", 0.4156, 0.1624, 0.2924], ["Zr", 0.3141, 0.4991, 0.3207], ["O", 0.6336, 0.5279, 0.8981], ["O", 0.5258, 0.7005, 0.6717], ["O", 0.2619, 0.9187, 0.8147], ["O", 0.9694, 0.4935, 0.4482], ["O", 0.4935, 0.848, 0.8593], ["O", 0.2129, 0.1674, 0.4896], ["N", 0.6198, 0.4882, 0.5984], ["O", 0.4993, 0.1784, 0.9295], ["O", 0.7686, 0.2977, 0.4233], ["O", 0.817, 0.3575, 0.1854], ["Zr", 0.7951, 0.4476, 0.5466], ["Y", 0.6468, 0.1744, 0.7818], ["O", 0.99, 0.1586, 0.462], ["O", 0.372, 0.6744, 0.3644], ["Zr", 0.2546, 0.8182, 0.97], ["O", 0.0705, 0.3647, 0.6676], ["N", 0.3177, 0.8452, 0.1362], ["O", 0.752, 0.758, 0.8321], ["O", 0.7765, 0.0536, 0.416], ["O", 0.5062, 0.9996, 0.6401], ["O", 0.1262, 0.9645, 0.0154], ["O", 0.8073, 0.8146, 0.0735], ["O", 0.4712, 0.8411, 0.489], ["O", 0.8658, 0.5725, 0.0988], ["O", 0.2647, 0.159, 0.7383], ["O", 0.2685, 0.9547, 0.5799], ["O", 0.0484, 0.3242, 0.2963], ["O", 0.73, 0.0174, 0.9104], ["N", 0.1254, 0.8939, 0.3722], ["O", 0.1153, 0.6966, 0.0095], ["O", 0.5596, 0.2466, 0.2037], ["Zr", 0.0436, 0.3538, 0.8593], ["Zr", 0.4845, 0.5722, 0.0149], ["O", 0.3653, 0.4448, 0.7276], ["O", 0.9131, 0.6904, 0.2848], ["O", 0.1481, 0.5529, 0.2343], ["N", 0.7342, 0.5539, 0.3732], ["Zr", 0.1588, 0.2507, 0.1346], ["O", 0.3438, 0.9766, 0.3291], ["Zr", 0.368, 0.2864, 0.8502], ["Zr", 0.8345, 0.1614, 0.5531], ["Zr", 0.7426, 0.6842, 0.2031], ["Y", 0.8849, 0.185, 0.2788], ["N", 0.4837, 0.2481, 0.6904], ["O", 0.3661, 0.5634, 0.1503], ["O", 0.7932, 0.089, 0.1329], ["O", 0.7336, 0.0429, 0.6467], ["Y", 0.8979, 0.7102, 0.477], ["O", 0.0724, 0.4085, 0.0658], ["O", 0.7169, 0.2683, 0.9544], ["Zr", 0.211, 0.5393, 0.0382], ["Zr", 0.6282, 0.1454, 0.0662], ["O", 0.8376, 0.599, 0.6476]]}, "structure_after_r2scan": {"lattice_angstrom": [[10.645, -0.33, -0.506], [-0.33, 11.183, 0.552], [-0.506, 0.552, 10.844]], "sites_fractional": [["O", 0.2767, 0.6937, 0.6052], ["O", 0.962, 0.9138, 0.8675], ["O", 0.9914, 0.0715, 0.6487], ["O", 0.3318, 0.1039, 0.1611], ["Y", 0.5967, 0.6855, 0.4483], ["Zr", 0.6548, 0.6153, 0.7551], ["O", 0.9909, 0.1467, 0.8901], ["Zr", 0.1204, 0.9768, 0.5385], ["Zr", 0.1318, 0.0553, 0.8212], ["O", 0.072, 0.492, 0.8201], ["O", 0.8042, 0.5574, 0.868], ["Zr", 0.6651, 0.014, 0.4501], ["O", 0.8323, 0.3242, 0.6867], ["O", 0.6081, 0.5136, 0.1344], ["O", 0.4749, 0.4104, 0.3749], ["Y", 0.8486, 0.9186, 0.6895], ["O", 0.6082, 0.7674, 0.2511], ["O", 0.0129, 0.8435, 0.6207], ["Zr", 0.6455, 0.4019, 0.2995], ["Zr", 0.7368, 0.443, 0.0096], ["O", 0.5764, 0.0418, 0.2773], ["O", 0.3264, 0.3992, 0.9973], ["Zr", 0.4407, 0.3855, 0.5754], ["N", 0.2591, 0.183, 0.9014], ["Zr", 0.3399, 0.7921, 0.7576], ["Zr", 0.3068, 0.8039, 0.4414], ["Zr", 0.158, 0.276, 0.5088], ["O", 0.0661, 0.1168, 0.1496], ["Y", 0.899, 0.7231, 0.9443], ["O", 0.284, 0.629, 0.8687], ["O", 0.7613, 0.8649, 0.4877], ["O", 0.5557, 0.974, 0.0592], ["O", 0.5228, 0.1095, 0.4904], ["Y", 0.1718, 0.5252, 0.6472], ["Zr", 0.6052, 0.8752, 0.9111], ["Zr", 0.1779, 0.9747, 0.2373], ["Zr", 0.9163, 0.0045, 0.0155], ["N", 0.2452, 0.4437, 0.4786], ["Zr", 0.9565, 0.5096, 0.2901], ["O", 0.6373, 0.708, 0.01], ["O", 0.2749, 0.3058, 0.2478], ["Zr", 0.4134, 0.0868, 0.6337], ["Zr", 0.4817, 0.8907, 0.2199], ["Zr", 0.4064, 0.1794, 0.3251], ["Zr", 0.3069, 0.4975, 0.3061], ["O", 0.5671, 0.4863, 0.893], ["O", 0.5032, 0.7039, 0.7922], ["O", 0.222, 0.8927, 0.8435], ["O", 0.9755, 0.5512, 0.5085], ["O", 0.4201, 0.796, 0.9763], ["O", 0.3451, 0.2321, 0.497], ["N", 0.5969, 0.5063, 0.6058], ["O", 0.5804, 0.2471, 0.9629], ["O", 0.7366, 0.3306, 0.4629], ["O", 0.8084, 0.3632, 0.2003], ["Zr", 0.7878, 0.4844, 0.5543], ["Y", 0.6927, 0.201, 0.7979], ["O", 0.079, 0.1265, 0.4172], ["O", 0.3877, 0.6471, 0.3862], ["Zr", 0.2355, 0.7992, 0.0297], ["O", 0.0647, 0.308, 0.6565], ["N", 0.296, 0.8369, 0.2115], ["O", 0.7318, 0.7932, 0.8027], ["O", 0.8152, 0.1226, 0.397], ["O", 0.4861, 0.9459, 0.7637], ["O", 0.1148, 0.9358, 0.0511], ["O", 0.8369, 0.8407, 0.0796], ["O", 0.5, 0.8611, 0.4289], ["O", 0.8576, 0.5691, 0.1004], ["O", 0.2236, 0.1054, 0.6566], ["O", 0.3026, 0.9127, 0.5952], ["O", 0.9873, 0.3368, 0.4035], ["O", 0.7361, 0.0237, 0.8954], ["N", 0.117, 0.8626, 0.3948], ["O", 0.0911, 0.6781, 0.0027], ["O", 0.5555, 0.255, 0.2195], ["Zr", 0.9834, 0.3289, 0.8373], ["Zr", 0.4649, 0.6043, 0.9858], ["O", 0.3395, 0.4189, 0.7189], ["O", 0.928, 0.6885, 0.2792], ["O", 0.1188, 0.507, 0.2179], ["N", 0.7345, 0.565, 0.3654], ["Zr", 0.2164, 0.2341, 0.0743], ["O", 0.3117, 0.0177, 0.3782], ["Zr", 0.4068, 0.3064, 0.865], ["Zr", 0.8802, 0.2097, 0.5527], ["Zr", 0.7434, 0.6801, 0.1854], ["Y", 0.9381, 0.2055, 0.2561], ["N", 0.4945, 0.2369, 0.7136], ["O", 0.3272, 0.5983, 0.1139], ["O", 0.8096, 0.1028, 0.1262], ["O", 0.7424, 0.0881, 0.6233], ["Y", 0.9299, 0.744, 0.4677], ["O", 0.0723, 0.3524, 0.022], ["O", 0.8184, 0.3187, 0.9238], ["Zr", 0.1724, 0.5179, 0.9975], ["Zr", 0.6284, 0.1339, 0.1112], ["O", 0.7822, 0.6575, 0.6125]]}, "run_times": ["r²SCAN and HSE06 on the channel's crystal in our DFT code (4 atoms): 11 s on 16 vCPUs (Intel Xeon).", "melt, quench and vibrations of the glass with PET-MAD, 6 runs (98 atoms): 2,125 to 4,148 s each on 4 vCPUs (AMD EPYC).", "r²SCAN relaxation of the glass in our DFT code, 6 runs (98 atoms): 139 to 574 s each on 16 vCPUs (Intel Xeon).", "levels of the glass in our DFT code, once with HSE06 and twice with dielectric-dependent PBE0, 6 runs (98 atoms): 274 to 1,052 s each on 16 vCPUs (Intel Xeon).", "melt and quench of the insulator on the channel with PET-MAD, 10 runs (289 atoms): 1,428 to 4,522 s each on 16 vCPUs (AMD EPYC).", "r²SCAN relaxation of the stack in our DFT code, 10 runs (379 atoms): 509 to 1,255 s each on 16 vCPUs (Intel Xeon)."]}